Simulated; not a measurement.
{"formula": "Cu2ZnGeTe4", "space_group": "I-4", "property": "surface energy and work function", "of": {"face": "(1 0 1)", "terminations": ["Te, with Zn at 0.74 Å beneath it as cut", "Cu, with Te at 0.67 Å, Cu at 1.34 Å, Te at 1.96 Å and Ge at 2.68 Å beneath it as cut"]}, "method": {"name": "r²SCAN+rVV10 on a slab", "program": "dft", "known_error": "In our r²SCAN tests, work functions were 0.2 eV too low on average and up to 0.7 (37 faces of 16 crystals), and five elements' mean surface energies within 21% of measurement; compounds' are untested."}, "notes": ["The surface stress is rough: in our test on one face of a metal, it went from 0.8 to 1.9 N/m with the mesh and the thickness.", "The cut breaks 7.5 Cu–Te (2.54 to 2.57 Å) and 2.5 Zn–Te (2.62 Å) bonds per nm², for the two new faces together.", "The slab's two sides differ, so its energy and stress are their means, and any pair of numbers is in the order of the terminations.", "The slab is bare and stoichiometric. A learned potential (PET-OMat) chose its cut and starting positions, from which r²SCAN+rVV10 relaxed it, with its middle held. A reconstruction may have been missed, and no other thickness was tried.", "The values leave out spin–orbit coupling.", "The remaining notes are on the crystal's structure and ground state.", "r²SCAN+rVV10 puts Cu's and Ag's filled d levels too high, so such a compound's gap is typically 0.6 to 1.1 eV too narrow, and can close."], "caution": "Some of these results are doubtful; see the notes after them.", "values": {"mean_surface_energy_J_per_m2": 0.54, "work_function_eV": [5.08, 4.05], "mean_tensile_surface_stress_averaged_over_directions_N_per_m": 0.1, "outer_atoms_move_out_from_slab_middle_A": [{"Te": -0.01}, {"Cu": -1.05}]}, "structure": {"cell": {"a": 5.992, "c": 11.922}, "sites": [["Cu", "2a", 0, 0, 0], ["Cu", "2c", 0, 0.5, 0.25], ["Zn", "2b", 0, 0, 0.5], ["Ge", "2d", 0, 0.5, 0.75], ["Te", "8g", 0.239, 0.2491, 0.1236]], "relaxed_in": "r²SCAN+rVV10", "starting_structure": "a calculated one from the Materials Project", "slab": {"atoms": 24, "thickness_A": 16.1, "surface_cell": {"a": 5.99, "b": 7.31, "gamma": 114.2}}}, "ground_state": {"method": "r²SCAN+rVV10", "program": "dft", "energy_above_hull_meV_per_atom": 11, "magnetic_order": "none"}, "notes_on_the_results": {"notes": ["Relaxing forms new Cu–Cu bonds of 2.75 Å.", "It moves Cu atoms by up to 1.4 Å, so the values are of a face that has rearranged, and may no longer end as it was cut.", "The slab has a gap of 0.12 eV, at whose middle the Fermi level is taken.", "Another cut of this face gives 0.58 J/m², as the mean of its two sides."]}, "run_times": {"this_property": ["The learned potential PET-OMat, first guess at the structure, which DFT may not use (8 atoms): 7 s on 4 vCPUs (Intel Xeon).", "The learned potential PET-OMat, screening and relaxations of candidate slabs, 3 runs (at most 112 atoms): from 49 s (1 face) to 3.2 min (14 faces) on 16 vCPUs, summing to 5.4 min.", "r²SCAN+rVV10 relaxation in a fixed cell, 6 runs (cell with vacuum): from 4.7 min (24 atoms, 35 k-points, 4 steps) to 50 min (48 atoms, 20 k-points, 5 steps) on 16 vCPUs (AMD EPYC), summing to 2.6 h.", "r²SCAN+rVV10 single point, 11 runs: from 56 s (8 atoms, 1,064 k-points) to 17 min (48 atoms, 50 k-points, cell with vacuum) on 16 vCPUs, summing to 65 min.", "r²SCAN+rVV10 single point with band energies, 3 runs (cell with vacuum): from 3.4 min (24 atoms, 80 k-points, bands at 29 k-points) to 32 min (48 atoms, 50 k-points, bands at 22 k-points) on 16 vCPUs, summing to 64 min.", "Together these used 78 vCPU-hours.", "These runs were for 6 cuts of its faces together."]}}